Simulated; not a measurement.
{"formula": "Hg3AsSe4Br", "space_group": "P6_3mc", "property": "Bader charges", "method": {"name": "r²SCAN+rVV10, with Bader's analysis of the density", "program": "our DFT code", "known_error": "In our tests on over 100 crystals, our DFT code's and VASP's mean charges of an element differed by 0.01 e in the median, and by about 0.3 e at most, in perchlorates, where our DFT code's match a calculation with all the electrons."}, "notes": ["A Bader charge is not an oxidation state: in a salt it's usually smaller, and in an alloy it also counts how the atoms share the space.", "Our own script averages the atoms' charges, and gives any maximum of the density on a bond between two like atoms of a non-metal or metalloid to those atoms.", "The values leave out spin–orbit coupling.", "The remaining notes are on the crystal's structure and ground state.", "The gap in r²SCAN+rVV10 is typically 20 to 30% too narrow, by our tests."], "values": {"mean_charges_e": {"Hg": 0.46, "As": 0.55, "Se": -0.34, "Br": -0.58}, "mean_basin_volumes_Å3": {"Hg": 25.0, "As": 24.8, "Se": 28.1, "Br": 34.4}}, "structure": {"cell": {"a": 7.768, "c": 9.442}, "sites": [["Hg", "6c", 0.4971, 0.5029, 0], ["As", "2a", 0, 0, 0.02], ["Se", "2b", "1/3", "2/3", 0.1422], ["Se", "6c", 0.1496, 0.8504, 0.3779], ["Br", "2b", "1/3", "2/3", 0.7182]], "relaxed_in": "r²SCAN+rVV10", "starting_structure": "a measured one from the Crystallography Open Database"}, "ground_state": {"method": "r²SCAN+rVV10", "program": "our DFT code", "energy_above_hull_meV_per_atom": 0, "magnetic_order": "none"}, "run_times": {"this_property": ["Our DFT code, r²SCAN+rVV10 single point with Bader charges (18 atoms, 100 k-points): 64 s on 4 vCPUs (AMD EPYC)."]}}